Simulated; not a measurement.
{"formula": "Ge3Te2Se", "space_group": "P3m1", "property": "Seebeck coefficient against doping and temperature", "of": {"carriers": "holes"}, "method": {"name": "Boltzmann equation at a constant relaxation time, on r²SCAN's bands with spin–orbit coupling and without rVV10", "program": "The DFT code and BoltzTraP2 26.3.1", "known_error": "In our tests on 18 doped crystals with gaps under 1 eV in r²SCAN, it missed 76 measured coefficients by 24 μV/K in the median, and nine in ten by under 100. Our checks add no k-points between the lines that a note describes, so a value can occasionally be off by several times what they show, above all where many bands cross near an edge, as in a supercell."}, "notes": ["The undoped values hang on the gap, and the coefficient above all on the assumption that electrons and holes have the same relaxation time. At 300 K they hold only for a perfect crystal, since a real one's defects can outnumber so few carriers.", "Each mass is that of one parabolic band with as many holes and the same conductivity or Seebeck coefficient. Those are of the holes alone, and count the undoped crystal's own among them.", "The values without an axis are for grains of all orientations side by side.", "While one sign of carrier conducts, the coefficient depends on how the relaxation time changes with energy, and not on its length. The second set of values has scattering in proportion to the density of states, which in doped crystals missed measurements by more, nearly always falling short, and sometimes had the wrong sign.", "Doping only moves the Fermi level in the static crystal's bands, which is crude at 10²¹ per cm³. Phonon drag and polarons are left out, and whether the crystal can be so doped or so heated isn't calculated.", "The remaining notes are on the crystal's structure and ground state.", "Without spin–orbit coupling, a narrow gap in r²SCAN+rVV10 of a compound of Sb, Te, Hg or Tl can be too wide as well as too narrow.", "With spin–orbit coupling a gap in r²SCAN+rVV10 is usually too narrow, so it needn't be nearer the real one than the gap without."], "caution": "Some of these results are doubtful; see the notes after them.", "values": {"net_doping_per_cm3": [1e+18, 1e+19, 1e+20, 1e+21], "seebeck_coefficient_microvolt_per_K": {"300 K": [444, 252, 99, 40], "600 K": [209, 350, 182, 73], "900 K": [-72, 175, 240, 103]}, "seebeck_coefficient_with_scattering_by_density_of_states_microvolt_per_K": {"300 K": [382, 192, 62, 28], "600 K": [null, 280, 118, 40], "900 K": [null, 134, 162, 52]}, "seebeck_coefficient_by_axis_microvolt_per_K": {"a": {"300 K": [444, 252, 94, 36], "600 K": [314, 345, 172, 69], "900 K": [0, 221, 230, 99]}, "c": {"300 K": [443, 256, 139, 48], "600 K": [-145, 383, 241, 84], "900 K": [-233, 21, 287, 113]}}, "conductivity_over_relaxation_time_1e18_per_ohm_m_s": {"300 K": [0.11, 1.1, 8.8, 78], "600 K": [0.17, 0.91, 8.4, 76], "900 K": [1.2, 1.4, 8.1, 74]}, "conductivity_over_relaxation_time_by_axis_1e18_per_ohm_m_s": {"a": {"300 K": [0.15, 1.4, 12, 86], "600 K": [0.19, 1.2, 11, 84], "900 K": [1.3, 1.6, 9.9, 82]}, "c": {"300 K": [0.032, 0.31, 2.8, 62], "600 K": [0.11, 0.35, 3.6, 60], "900 K": [1.1, 0.95, 4.4, 58]}}, "undoped_seebeck_coefficient_microvolt_per_K": {"300 K": null, "600 K": -118, "900 K": -105}, "undoped_seebeck_coefficient_with_scattering_by_density_of_states_microvolt_per_K": {"300 K": null, "600 K": null, "900 K": null}, "undoped_seebeck_coefficient_by_axis_microvolt_per_K": {"a": {"300 K": 203, "600 K": 32, "900 K": -35}, "c": {"300 K": null, "600 K": -390, "900 K": -255}}, "undoped_conductivity_over_relaxation_time_1e18_per_ohm_m_s": {"300 K": null, "600 K": 0.15, "900 K": 1.2}, "undoped_conductivity_over_relaxation_time_by_axis_1e18_per_ohm_m_s": {"a": {"300 K": 0.00074, "600 K": 0.15, "900 K": 1.2}, "c": {"300 K": null, "600 K": 0.16, "900 K": 1.2}}, "undoped_carriers_of_each_sign_per_cm3": {"300 K": 3000000000000000.0, "600 K": 6.6e+17, "900 K": 6e+18}, "fermi_level_below_the_valence_band_top_eV": {"300 K": [-0.07, 0.0, 0.09, 0.35], "600 K": [-0.19, -0.08, 0.07, 0.34], "900 K": [-0.21, -0.16, 0.02, 0.33]}, "conductivity_mass_in_electron_masses": {"300 K": [0.26, 0.27, 0.32, 0.36], "600 K": [0.31, 0.31, 0.34, 0.37], "900 K": [0.34, 0.34, 0.35, 0.38]}, "seebeck_mass_in_electron_masses": {"300 K": [0.68, 0.69, 0.76, 1.3], "600 K": [0.8, 0.81, 0.88, 1.3], "900 K": [0.94, 0.95, 1.0, 1.2]}, "highest_power_factor_over_relaxation_time_1e10_W_per_m_K2_s": {"300 K": 15, "600 K": 44, "900 K": 80}, "doping_at_that_power_factor_per_cm3": {"300 K": 6e+20, "600 K": 7e+20, "900 K": 7e+20}, "seebeck_coefficient_at_that_power_factor_microvolt_per_K": {"300 K": 56, "600 K": 94, "900 K": 120}, "with_a_coefficient_of_at_least_100_microvolt_per_K": {"highest_power_factor_over_relaxation_time_1e10_W_per_m_K2_s": {"300 K": 9.0, "600 K": 44}, "doping_at_that_power_factor_per_cm3": {"300 K": 5e+19, "600 K": 6e+20}, "seebeck_coefficient_at_that_power_factor_microvolt_per_K": {"300 K": 137, "600 K": 101}}, "gap_of_these_bands_eV": 0.44}, "structure": {"cell": {"a": 4.093, "c": 10.596}, "sites": [["Ge", "1a", 0, 0, 0], ["Ge", "1b", "1/3", "2/3", 0.309], ["Ge", "1c", "2/3", "1/3", 0.6558], ["Te", "1a", 0, 0, 0.4506], ["Te", "1b", "1/3", "2/3", 0.797], ["Se", "1c", "2/3", "1/3", 0.1179]], "relaxed_in": "r²SCAN+rVV10", "starting_structure": "a calculated one from the Open Quantum Materials Database"}, "ground_state": {"method": "r²SCAN+rVV10", "program": "dft", "energy_above_hull_meV_per_atom": 45, "magnetic_order": "none"}, "notes_on_the_results": {"notes": ["The undoped crystal's own electrons and holes change the coefficient by 10 μV/K or more up to 10¹⁸ per cm³ at 600 K and up to 10¹⁹ at 900 K, and the second set's often at heavier doping and lower temperature too. Those values, of which some even have their sign reversed, hang on the gap, and on giving electrons and holes the same relaxation time. r²SCAN usually makes a gap too narrow. HSE06 gives these bands a gap of 0.57 eV.", "The bands have a gap of 0.44 eV, against a gap of 0.58 eV without spin–orbit coupling.", "Within 0.3 eV of their top, the valence bands have maxima at a point near k = (0, 0.06, 0.17) (6 valleys, with one spin), at a point near k = (0, 0.06, 0.14) (6 valleys, with one spin, 0.21 eV lower), at a point near k = (0.17, 0, 0.19) (6 valleys, with one spin, 0.21 eV lower) and at L (3 valleys, 0.24 eV lower). Here k is in the reciprocal axes of the conventional cell. Valleys with a barrier of under 15 meV between them count as one. Where the coupling parts the spins, a valley that is named for a point may lie beside it. Where two bands cross, the interpolation can make the crossing look like a valley.", "The sums count the calculated bands' states within 1.2 eV of the band edges, with BoltzTraP2's limit on the Fermi function's argument (fd._FD_XMAX) set to 60. For the second set, our script finds the mean squared velocity at each energy in bins of 0.005 meV, on up to eight randomly shifted k-meshes.", "BoltzTraP2 interpolated the bands from 1,913 k-points that symmetry leaves distinct, and misses further points near the edges by about 4 meV. The crystal's lattice planes lie up to 10.6 Å apart, so each k-point near a band edge was put on a line of 12 across the zone, at right angles to those planes. As a check, the sums were repeated with lines of half as many, and with a Fourier series that is smoother from one line to the next, each time with other random shifts. That changes the given tables of Seebeck coefficients and conductivities by 5% or less, with a coefficient's size taken as at least 86 μV/K and at most 500. Any that it changes by over 5%, or doesn't give, is null, as is an axis's coefficient wherever its conductivity is. So is any mass or power factor that rests on one, or itself changes by over 10%, or whose best doping isn't settled.", "The highest power factor is sought among the dopings of 10¹⁷ to 10²¹ per cm³ that give the coefficient the carriers' own sign, and leave the Fermi level within 0.5 eV of the gap. At 300 and 600 K its coefficient is under 100 μV/K in size, so the carriers' own conduction of heat would leave a poor thermoelectric.", "The remaining notes are on the crystal's structure and ground state.", "Learned potentials relaxed some other structures of this formula and put them higher, and DFT didn't calculate them, so one may still be lower."]}, "run_times": {"this_property": ["r²SCAN single point, 2 runs (6 atoms): 6 s (72 k-points) and 14 s (243 k-points) on 4 vCPUs (AMD EPYC).", "r²SCAN single point with band energies, 4 runs (6 atoms, 144 k-points): from 12 s (bands at 15 k-points) to 25 s (bands at 124 k-points) on 4 vCPUs (AMD EPYC), summing to 71 s.", "r²SCAN+SOC single point with band energies, 4 runs (6 atoms, 144 k-points): from 20 s (bands at 31 k-points) to 68 s (bands at 260 k-points) on 16 vCPUs (AMD EPYC), summing to 2.7 min.", "r²SCAN+SOC single point with band energies, 6 runs (6 atoms, 144 k-points): from 2.1 min to 9.1 min (both of those: bands at 210 k-points) on 4 vCPUs (Intel Xeon), summing to 26 min.", "BoltzTraP2, band interpolation and Boltzmann transport, 3 runs (6 atoms, 14 bands): from 40 s to 85 s (both of those: 1,913 irreducible k-points) on 4 vCPUs (Intel Xeon), summing to 3.2 min.", "BoltzTraP2, band interpolation and search for valleys (6 atoms, 14 bands, 655 irreducible k-points): 22 s on 4 vCPUs (AMD EPYC).", "Together these used 2.8 vCPU-hours."]}}